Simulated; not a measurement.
{"formula": "NbPN3", "space_group": "Amm2", "property": "orbital make-up of the electronic states", "method": {"name": "r²SCAN, with Löwdin's projections of the states", "program": "our DFT code", "known_error": "In our tests on 61 crystals, our DFT code and VASP agreed within 0.05 eV on a centre and 1 point on a share nine times in ten, but another choice of orbitals often changes a share by 10 to 60% of itself, and typically moves a centre by 0.1 eV, or by 0.3 for an early metal's d and 0.7 for a metal's p."}, "notes": ["Our DFT code projects the states on free atoms' orbitals, made orthogonal by Löwdin's method, and our own script averages over energy, so counts and shares are approximate.", "A shell's centre is the mean energy of the middle 80% of its filled states, over all its element's atoms, and its marks are the means around their 10% and 90% points. Its count includes its share of the bonds, so a formally empty shell has one too.", "Energies are from the Fermi level, and states are counted down to −12 eV. A shell may have gaps between its marks, so its centre is a mean and needn't be a level. Weight in a distant band can pull a mark far out, and the centre too.", "Densities of states are of both spins, and are converged to about 5%, except beside narrow peaks and in dips. Those at the Fermi level are averaged over about 0.1 eV, so beside a steep edge they take in its tail.", "The rest of the states lies in shells that aren't named, such as most elements' outer s, or in no orbital, as between the atoms. Most metals' empty p shells aren't projected on, so their neighbours' counts and shares take in part of that weight."], "caution": "Some of these results are doubtful; see the notes after them.", "structure": {"cell": {"a": 2.805, "b": 5.462, "c": 9.004}, "sites": [["Nb", "2a", 0, 0, 0], ["P", "2b", 0.5, 0, 0.3355], ["N", "2a", 0, 0, 0.2287], ["N", "4e", 0.5, 0.2484, 0.4304]], "relaxed_in": "r²SCAN", "starting_structure": "a calculated one from the Alexandria database"}, "values": {"filled_shells": {"Nb 4d": {"electrons_per_atom": 3.2, "centre_eV": -4.21, "lower_mark_eV": -8.2, "upper_mark_eV": -0.5}, "P 3p": {"electrons_per_atom": 1.2, "centre_eV": -7.72, "lower_mark_eV": -10.3, "upper_mark_eV": -4.7}, "N 2p": {"electrons_per_atom": 4.2, "centre_eV": -5.11, "lower_mark_eV": -8.7, "upper_mark_eV": -2.4}}, "states_at_the_fermi_level_per_eV_per_atom": 0.14, "mean_states_per_eV_per_atom_in_ranges_from_the_fermi_level": {"−1.5 to 0 eV": 0.13, "−0.3 to 0 eV": 0.14, "0 to 0.3 eV": 0.15, "0 to 1.5 eV": 0.14}, "shares_at_the_fermi_level_percent": {"Nb 4d": 82, "N 2p": 9, "P 3p": 2, "the rest": 6}, "states_at_the_fermi_level_per_eV_per_atom_of_its_element": {"Nb 4d": 0.59, "P 3p": 0.018, "N 2p": 0.022}}, "ground_state": {"method": "r²SCAN", "program": "our DFT code", "energy_above_hull_meV_per_atom": 61, "magnetic_order": "none"}, "notes_on_the_results": {"notes": ["What a shell has below the lowest energy that is counted, as in the 2s bands of N, O and F, is left out, so its count can be short. That limit may run through a band here, so the marks and centres of P 3p may depend on it.", "Within 1.5 eV of the Fermi level the density of states, per eV and atom and averaged over about 0.1 eV, is highest (0.23) at −0.60 eV. It stays above half of that from −0.93 to +1.13 eV. Within 1.5 eV of the Fermi level it is lowest (0.012) at the lower end of that range."]}, "run_times": {"this_property": ["Our DFT code, r²SCAN single point with density of states (5 atoms, 832 k-points, 4,508-point k-mesh for the density of states): 9 s on 16 vCPUs (AMD EPYC)."]}}